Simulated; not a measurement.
{"formula": "Sr2SiF8", "space_group": "C2/m", "property": "phonon spectrum", "method": {"name": "harmonic phonons by finite displacements in r²SCAN", "program": "Our DFT code for the forces and phonopy 4.13 for the interpolation, with our own scripts for the force constants and sums", "known_error": "In our tests of r²SCAN, 11 of 136 crystals with a measured structure had an imaginary mode, and in 7 crystals whose lowest mode was at 20i to 73i cm⁻¹, VASP's lay within 9 cm⁻¹ of it."}, "notes": ["The force constants are from frozen waves at 9 distinct wavevectors, on a superlattice that is at least 13 Å across.", "The LO–TO splitting is from Born charges and ε∞ found by perturbation theory in our DFT code with r²SCAN.", "The optical frequencies at Γ are without the shift of the longitudinal modes.", "The zone's boundary is listed only where a wave doubles the cell.", "The dispersion's lines are in the reciprocal axes of the conventional cell, and run from Γ up to the wave that doubles the primitive cell. A point with * is interpolated, which is least sure for the lowest branches, and can make a real mode imaginary. At ζ = 0 the longitudinal modes have their shift for that direction. A mode with * that lies below the lowest calculated one may be the interpolation's own error.", "A negative frequency is an imaginary one.", "Wavevectors q are in the reciprocal axes of the conventional cell.", "The remaining notes are on the crystal's structure and ground state.", "The gap of a halide in r²SCAN is typically 25 to 35% too narrow, by our tests."], "caution": "Some of these results are doubtful; see the notes after them.", "values": {"has_imaginary_modes": true, "most_imaginary_frequency_cm-1": -16, "most_imaginary_at": "q = (1/2, 0, −1/4)", "highest_frequency_cm-1": 880, "optical_frequencies_at_gamma_cm-1": [77, 109, 112, 118, 138, 142, 142, 147, 169, 177, 183, 267, 273, 288, 295, 295, 306, 339, 380, 387, 412, 447, 464, 467, 492, 497, 641, 647, 676, 811], "highest_longitudinal_frequency_at_gamma_cm-1": 880, "frequencies_at_zone_boundary_cm-1": {"q = (1, 0, 1/2)": [-16, 41, 101, 116, 123, 130, 134, 137, 146, 149, 160, 176, 191, 196, 254, 275, 275, 276, 297, 354, 372, 386, 387, 395, 448, 464, 482, 497, 528, 639, 654, 678, 838], "q = (0, 0, 1/2)": [27, 80, 80, 106, 112, 118, 131, 139, 150, 154, 158, 180, 195, 209, 255, 273, 274, 277, 297, 340, 369, 390, 393, 409, 435, 464, 473, 494, 495, 648, 678, 696, 843], "q = (1, 0, 0)": [39, 71, 71, 73, 92, 97, 105, 127, 137, 146, 165, 168, 181, 207, 266, 273, 280, 297, 297, 319, 341, 377, 392, 414, 433, 467, 470, 492, 508, 666, 676, 690, 834], "q = (1/2, 1/2, 1/2)": [42, 98, 103, 110, 116, 118, 132, 132, 144, 151, 159, 175, 197, 200, 251, 268, 275, 276, 303, 353, 360, 387, 392, 396, 455, 465, 476, 498, 508, 649, 672, 678, 840], "q = (1/2, 1/2, 0)": [65, 66, 86, 93, 102, 109, 113, 115, 128, 141, 144, 172, 187, 201, 264, 272, 285, 292, 304, 329, 341, 380, 388, 411, 461, 466, 468, 493, 500, 645, 676, 703, 832]}, "dispersion_cm-1": {"(ζ, 0, 0)": {"ζ = 0": [0, 0, 0, 77, 109, 113, 118, 138, 142, 142, 147, 177, 183, 201, 267, 273, 288, 295, 295, 339, 367, 380, 387, 412, 447, 464, 468, 497, 497, 641, 676, 690, 853], "ζ = 1/2*": [39, 62, 80, 84, 103, 103, 114, 119, 131, 143, 144, 163, 180, 213, 267, 273, 284, 292, 303, 340, 347, 379, 390, 412, 439, 466, 469, 493, 503, 653, 675, 689, 845], "ζ = 1": [39, 71, 71, 73, 92, 97, 105, 127, 137, 146, 165, 168, 181, 207, 266, 273, 280, 297, 297, 319, 341, 377, 392, 414, 433, 467, 470, 492, 508, 666, 676, 690, 834]}, "(0, ζ, 0)": {"ζ = 0": [0, 0, 0, 77, 109, 112, 118, 138, 142, 142, 169, 177, 183, 225, 271, 276, 288, 295, 295, 306, 339, 380, 387, 412, 447, 466, 467, 492, 497, 647, 676, 733, 811], "ζ = 1/3*": [-18, 31, 76, 81, 106, 108, 119, 135, 137, 138, 169, 172, 180, 222, 266, 273, 287, 297, 297, 308, 340, 379, 388, 412, 451, 467, 468, 495, 497, 651, 676, 724, 815], "ζ = 1/2*": [-14, 46, 86, 99, 102, 105, 118, 125, 132, 137, 169, 172, 176, 217, 264, 273, 285, 298, 298, 311, 340, 378, 389, 412, 450, 467, 468, 495, 499, 660, 676, 710, 820], "ζ = 1": [39, 71, 71, 73, 92, 97, 105, 127, 137, 146, 165, 168, 181, 207, 266, 273, 280, 297, 297, 319, 341, 377, 392, 414, 433, 467, 470, 492, 508, 666, 676, 690, 834]}, "(0, 0, ζ)": {"ζ = 0": [0, 0, 0, 77, 109, 118, 132, 138, 142, 142, 147, 175, 177, 183, 267, 273, 290, 295, 305, 339, 361, 380, 387, 412, 447, 464, 472, 497, 498, 641, 676, 710, 835], "ζ = 1/4*": [38, 61, 65, 105, 111, 118, 122, 137, 141, 154, 155, 176, 179, 190, 261, 272, 281, 291, 294, 341, 370, 385, 398, 405, 440, 464, 472, 489, 503, 645, 676, 704, 839], "ζ = 1/2": [27, 80, 80, 106, 112, 118, 131, 139, 150, 154, 158, 180, 195, 209, 255, 273, 274, 277, 297, 340, 369, 390, 393, 409, 435, 464, 473, 494, 495, 648, 678, 696, 843]}}, "density_of_states": {"bin_width_cm-1": 50, "percent_of_modes": [2, 9, 19, 12, 1, 13, 5, 10, 4, 11, 3, 0, 1, 7, 1, 0, 3, 0], "percent_imaginary": 0.1}, "mean_frequency_cm-1": null, "zero_point_energy_meV_per_atom": null, "vibrational_entropy_J_per_K_mol_atoms": null, "isochoric_heat_capacity_J_per_K_mol_atoms": null}, "structure": {"cell": {"a": 9.675, "b": 7.339, "c": 4.643, "beta": 109.6}, "sites": [["Sr", "4i", 0.333, 0, 0.6467], ["Si", "2a", 0, 0, 0], ["F", "4i", 0.1063, 0, 0.7849], ["F", "4i", 0.4056, 0, 0.1954], ["F", "8j", 0.1106, 0.1637, 0.2301]], "relaxed_in": "r²SCAN", "starting_structure": "a calculated one from the Alexandria database"}, "ground_state": {"method": "r²SCAN", "program": "our DFT code", "energy_above_hull_meV_per_atom": 37, "magnetic_order": "none"}, "notes_on_the_results": {"notes": ["There are imaginary modes at 2 of the 9 wavevectors that were calculated. The lowest calculated mode is 16i cm⁻¹ at q = (1/2, 0, −1/4). It has 47% of its kinetic energy on Sr and 46% on F, and moves the atoms mostly along b. F moves furthest. So the crystal would probably distort at 0 K, unless zero-point motion prevents it. Heat can make such a structure stable, which harmonic phonons can't show.", "The sums over the modes don't count as values, since they need every mode to be real. With every imaginary mode taken as a real one of the same size, the sums over the zone give a mean frequency of 312 cm⁻¹, a zero-point energy of 58.0 meV per atom, and at 298 K an entropy of 23.5 and a heat capacity of 20.1 J/(K·mol of atoms). The lowest gap in the spectrum runs from 225 to 251 cm⁻¹."]}, "run_times": {"this_property": ["Our DFT code, r²SCAN single point, 23 runs (11 atoms, 128 k-points): 11 to 21 s each on 4 vCPUs (AMD EPYC), summing to 7.1 min.", "Our DFT code, r²SCAN single point, 107 runs: from 8 s (22 atoms, 64 k-points) to 43 s (44 atoms, 32 k-points) on 16 vCPUs, summing to 30 min.", "Our DFT code, r²SCAN DFPT permittivity and Born charges with their ground state (11 atoms, 60 k-points, further k-points of its own for the field's response): 10 s on 16 vCPUs (AMD EPYC).", "phonopy, phonon spectrum and thermal properties from given force constants (11 atoms): 7 s on 4 vCPUs (Intel Xeon).", "phonopy, phonon density of states from given force constants (11 atoms): 3 s on 4 vCPUs (Intel Xeon).", "phonopy, phonon dispersion from given force constants (11 atoms): 1 s on 4 vCPUs (Intel Xeon).", "Together these used 8.4 vCPU-hours."]}}